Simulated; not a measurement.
{"compound": "Zn2(C8H18NO)2(Et)2", "formula": "C20H46N2O2Zn2", "g_per_mol": 477.4, "ligands_with_charges_guessed_from_their_bond_lengths": {"C8H18NO": "CC(CN(C)C)C(C)(C)[O-], bound by 1 N and 1 O to 2 metal atoms", "Et": "C[CH2-], bound by 1 C"}, "crystal": "The start is a measured structure (at 100 K, Han et al., 2020, doi:10.1039/c9dt04644e; COD 7703702). As it's used here, it's in P2_1/c and is made of molecules, with 2 C20H46N2O2Zn2 in a primitive cell.", "method": "Plane-wave PAW DFT in VASP 6.6.1, at 520 eV, without spin–orbit coupling. rev-vdW-DF2 relaxed the crystal, with its cell and in its starting symmetry unless a mode at Γ proved clearly unstable, and the free molecule. r²SCAN-D4, r²SCAN+rVV10 and, in all but the dearest crystals, PBE0-D4 are single points on those structures. The compound is taken to stay this crystal and to evaporate whole: melting, other crystal forms, the loss of a ligand and decomposition weren't calculated, so a value doesn't show that it can be sublimed. Each molecule is in a cube that keeps it over 9 Å from its images, with a dipole correction. The crystal's k-mesh is 2×2×1 for its energies, in a primitive cell of 8.2×9.2×15.9 Å, and repeats over at least 10.5 Å for its relaxation. PBE0's exact exchange is cut off at 7 Å in both phases. No other size of molecule was tried in the vapour. Every method shares rev-vdW-DF2's harmonic vibrations. The crystal has no thermal expansion or disorder, which overstates the entropy of sublimation and the pressure. The gas is ideal, with one conformer and any mirror image. Above its melting point the real pressure is the liquid's, which is lower. The vibrations come from finite differences, of 0.015 Å in the gas and 0.015 Å in the crystal, in a cell of 288 atoms at one k-point, with Phonopy and no dipole–dipole correction. Imaginary modes count as real, and none as under 8 cm⁻¹. By our own approximation, each group that can turn has a weak further spring, so that its entropy tends to a free rotor's and doesn't grow without limit.", "known_errors": ["In a check against measurements, rev-vdW-DF2 met our marks for enthalpies and temperatures, but missed our mark for changes between like compounds. They're mostly halides, carbonyls, cyclopentadienyls and β-diketonates, with no amide or alkoxide. Some vibrations, single points and gases' shapes were redone after its first scores.", "On 69 measured crystals the enthalpy's mean error was 13% in rev-vdW-DF2, 13% in r²SCAN-D4, 19% in r²SCAN+rVV10 and 11% in PBE0-D4, with biases of +8%, +3%, +17% and +3%. Part of that is the measurements', as two of one compound differ by 13% on average, in the 39 that have several. In rev-vdW-DF2 the change between 92 like pairs was off by 14 kJ/mol (81% of its mean size), with the right sign in 40 of the 53 changes of 10 kJ/mol or more.", "On 29, the kelvins at which a measured pressure is reached were off by 8%, 12%, 8% and 12%, in that order of methods, and the pressures by a mean 1.0, 1.6, 1.0 and 1.7 powers of ten. For the 16 metal-organics, hypothetical packings included, log10 of the calculated pressure over the measured one averaged +1.2, +1.9, +0.1 and +2.4, and 9 M(acac)3's entropies of sublimation were 12 to 20% too high, which r²SCAN+rVV10's high enthalpies offset.", "Hypothetical packings were off by 24% in 25 enthalpies and 15% in 6 temperatures, in rev-vdW-DF2. The worst temperature, ZrBr4's, was off by -44%.", "A second DFT program, our DFT code, repeated 44 early crystals' static energies on the same structures. It differed by a mean 1.5% in r²SCAN+rVV10, but was always lower in rev-vdW-DF2: by 4 to 7% for compounds with carbon, and by up to 18% for halides.", "In small crystals, 680 eV (six tested) or finer grids (five) moved the static energies by 0.6% at most. Another 3 Å on the least vacuum and the mesh's least repeat (eleven) moved them by up to 0.3%, or 2% in SbI3. A larger cell for the vibrations moved six crystals' entropies by up to 1.6%, and their lowest optical modes by up to 7%, but in 39 whose first cell had forces of over 0.04 eV/Å it moved the entropy by up to 6%, and in 17 of those a low mode by 10 to 58%. ", "For a random 30 early molecules of over 35 atoms, a longer search of the gas's shapes, from another seed, gained at most 0.6 kJ/mol (0.3% of the static energy). "], "spin": {"net_unpaired_electrons": "0", "about": "No other spin of the crystal's own molecule was calculated. The monomer's spin was chosen separately."}, "sublimation": [{"change": "Zn2(C8H18NO)2(Et)2, crystal → Zn2(C8H18NO)2(Et)2, gas", "static_energy_kJ_per_mol": {"rev-vdW-DF2": 139.6, "r²SCAN-D4": 122.1, "r²SCAN+rVV10": 143.8, "PBE0-D4": 112.9, "range": "30.9 kJ/mol, 24% of their mean size"}, "enthalpy_at_298_K_kJ_per_mol": {"rev-vdW-DF2": 136.3, "r²SCAN-D4": 118.8, "r²SCAN+rVV10": 140.5, "PBE0-D4": 109.7, "range": "30.8 kJ/mol, 24% of their mean size"}, "entropy_at_298_K_and_1_bar_J_per_mol_K": 252, "zero_point_change_kJ_per_mol": -2.3}, {"change": "1/2 Zn2(C8H18NO)2(Et)2, crystal → ZnC10H23NO (the monomer), gas", "static_energy_kJ_per_mol": {"rev-vdW-DF2": 148.8, "r²SCAN-D4": 153.1, "r²SCAN+rVV10": 166.9, "PBE0-D4": 144.8, "range": "22.1 kJ/mol, 14% of their mean size"}, "enthalpy_at_298_K_kJ_per_mol": {"rev-vdW-DF2": 144.9, "r²SCAN-D4": 149.2, "r²SCAN+rVV10": 163.0, "PBE0-D4": 140.9, "range": "22.1 kJ/mol, 15% of their mean size"}, "entropy_at_298_K_and_1_bar_J_per_mol_K": 234, "zero_point_change_kJ_per_mol": -3.3}], "vapour_pressure_over_the_crystal": {"°C": [25, 125, 175, 225], "log10_Pa": {"r²SCAN-D4": [-2.6, 2.6, 4.3, 5.6], "r²SCAN+rVV10": [-6.4, 1.7, 3.4], "PBE0-D4": [-1.0, 5.3, 6.6]}, "K_at_which_it_is_133_Pa_(1_Torr)": {"rev-vdW-DF2": 445, "r²SCAN-D4": 387, "r²SCAN+rVV10": 459, "PBE0-D4": 357, "range": "102 K, 25% of their mean size"}, "share_of_the_molecules_there": {"Zn2(C8H18NO)2(Et)2": {"rev-vdW-DF2": 0.99, "r²SCAN-D4": 1.0, "r²SCAN+rVV10": 1.0, "PBE0-D4": 1.0}, "ZnC10H23NO (the monomer)": {"rev-vdW-DF2": 0.01, "r²SCAN-D4": 8.4e-06, "r²SCAN+rVV10": 0.00029, "PBE0-D4": 2.8e-06}}}, "parts_of_the_first_static_energy_kJ_per_mol": {"parting_the_rigid_molecules_in_rev-vdW-DF2": 145.6, "their_relaxing_in_the_gas_in_rev-vdW-DF2": -6.0, "the_D4_term_of_r²SCAN-D4": 86.4, "the_D4_term_of_PBE0-D4": 132.0}, "in_rev-vdW-DF2": {"mean_bonds_Å": {"measured": {"Zn–O": 1.982, "Zn–C": 1.954, "Zn–N": 2.189}, "relaxed_crystal": {"Zn–O": 2.012, "Zn–C": 1.978, "Zn–N": 2.219}, "gas": {"Zn–O": 2.008, "Zn–C": 1.979, "Zn–N": 2.234}}, "crystal": {"density_g_per_cm3": 1.338, "short_contacts_between_molecules_Å": {"H···H": 2.21, "C···H": 2.87, "C···C": 3.6}, "lowest_optical_modes_at_Γ_cm-1": "34 35 35 39 40 44 46 53 55 57 58 61", "space_group": "P2_1/c", "hall_symbol": "-P 2ybc", "cell_Å_and_degrees": [8.195, 9.243, 16.531, 90.0, 108.893, 90.0], "fractional_sites": "Zn 0.5660 0.6528 0.0115; O 0.6609 0.4529 0.0388; N 0.5560 0.6790 0.1432; C 0.8711 0.3967 0.2788; C 0.9605 0.4953 0.1153; C 0.8282 0.2507 0.1116; C 0.8172 0.8770 0.9926; C 0.7417 0.4505 0.1945; C 0.7965 0.4143 0.1148; C 0.3959 0.6170 0.1507; C 0.5589 0.8354 0.1610; C 0.7102 0.6120 0.2058; C 0.6296 0.8260 0.9580; H 0.8241 0.4191 0.3329; H 0.9968 0.4515 0.2927; H 0.8929 0.2794 0.2776; H 0.0022 0.4557 0.0623; H 0.0680 0.4784 0.1753; H 0.9366 0.6125 0.1059; H 0.7232 0.1879 0.1228; H 0.9516 0.2171 0.1586; H 0.8330 0.2228 0.0476; H 0.8435 0.9738 0.9593; H 0.9079 0.7924 0.9870; H 0.8545 0.9061 0.0609; H 0.6196 0.3908 0.1844; H 0.3925 0.6293 0.2170; H 0.3850 0.5019 0.1331; H 0.2845 0.6729 0.1062; H 0.5596 0.8557 0.2273; H 0.4449 0.8875 0.1160; H 0.6750 0.8845 0.1527; H 0.7005 0.6285 0.2709; H 0.8232 0.6749 0.2037; H 0.5942 0.8050 0.8884; H 0.5429 0.9139 0.9641"}, "gas": {"Zn2(C8H18NO)2(Et)2": {"search": "The learned potential OrbMol-v2 relaxed 48 shaken starts, with any groups turned, and no other isomer tried. DFT relaxed the shape that it has in the crystal's start, and the potential's lowest. The second ended lower, by 1.8 kJ/mol.", "ligand_atoms_at_bonding_distance": "Zn has 1 C and 1 N and 2 O (×2)", "dipole_D": 0.16, "symmetry_within_0.3_Å": {"symmetry_number": 1, "is_chiral": true}, "lowest_modes_cm-1": "26 28 31 39 50 56 70 78 81 89 92 105", "structure_Å": "Zn -0.578 -0.292 1.411; Zn 0.654 0.289 -1.297; O 0.231 1.252 0.418; O -0.224 -1.232 -0.327; N 1.417 -0.674 2.344; N -1.279 0.690 -2.341; C 3.168 2.749 2.349; C -3.202 -2.637 -2.264; C 0.038 2.960 2.087; C 1.354 3.319 -0.013; C -0.089 -2.995 -1.946; C -1.454 -3.230 0.137; C -3.418 0.138 2.165; C 2.535 -0.610 -3.461; C 2.251 1.692 1.715; C -2.237 -1.609 -1.651; C 0.965 2.291 1.061; C -0.996 -2.253 -0.956; C 2.334 -1.377 1.434; C 1.172 -1.513 3.528; C -2.195 1.467 -1.491; C -0.959 1.470 -3.547; C 1.987 0.621 2.787; C -1.898 -0.593 -2.755; C -2.077 -0.389 2.697; C 2.268 0.492 -2.426; H 2.689 3.231 3.218; H 3.441 3.536 1.634; H 4.102 2.286 2.704; H -4.103 -2.135 -2.651; H -2.738 -3.176 -3.105; H -3.530 -3.380 -1.525; H -0.831 3.381 1.558; H 0.538 3.777 2.631; H -0.345 2.232 2.818; H 1.782 4.238 0.415; H 0.449 3.598 -0.575; H 2.080 2.888 -0.720; H 0.337 -2.310 -2.694; H 0.753 -3.441 -1.394; H -0.620 -3.804 -2.473; H -2.176 -2.747 0.815; H -1.913 -4.141 -0.276; H -0.575 -3.531 0.728; H -4.229 0.086 2.915; H -3.764 -0.435 1.286; H -3.343 1.193 1.848; H 3.442 -0.420 -4.064; H 2.669 -1.594 -2.982; H 1.700 -0.719 -4.175; H 2.810 1.228 0.881; H -2.783 -1.086 -0.844; H 3.320 -1.539 1.919; H 2.474 -0.805 0.509; H 1.897 -2.347 1.161; H 2.114 -1.713 4.080; H 0.733 -2.471 3.214; H 0.464 -1.008 4.200; H -3.159 1.642 -2.012; H -2.381 0.943 -0.546; H -1.730 2.432 -1.247; H -1.873 1.691 -4.137; H -0.486 2.419 -3.256; H -0.254 0.908 -4.176; H 2.950 0.409 3.305; H 1.306 1.029 3.554; H -2.837 -0.354 -3.304; H -1.219 -1.060 -3.489; H -2.199 -1.434 3.036; H -1.799 0.182 3.604; H 3.145 0.582 -1.759; H 2.197 1.470 -2.939"}, "ZnC10H23NO (the monomer)": {"search": "The learned potential OrbMol-v2 relaxed 32 shaken starts, with its groups turned and its ligands swung about the metal. DFT relaxed the shape that it has in the crystal's start, and the potential's lowest. They ended within 0.3 kJ/mol.", "net_unpaired_electrons": 0, "ligand_atoms_at_bonding_distance": "Zn has 1 C and 1 N and 1 O", "dipole_D": 3.58, "symmetry_within_0.3_Å": {"symmetry_number": 1, "is_chiral": true}, "lowest_modes_cm-1": "31 46 58 88 90 132 134 153 175 198 225 231", "structure_Å": "Zn 0.861 -0.043 -0.901; O 0.736 1.280 0.362; N -0.591 -1.389 0.250; C 2.475 -2.195 -2.115; C -2.424 1.122 2.507; C -1.389 2.259 -0.268; C -0.139 2.938 1.791; C 1.602 -0.973 -2.444; C -1.198 0.635 1.720; C -0.499 1.753 0.880; C 0.269 -2.049 1.244; C -1.211 -2.395 -0.621; C -1.648 -0.587 0.906; H 1.919 -2.968 -1.558; H 3.346 -1.922 -1.498; H 2.864 -2.681 -3.027; H -2.841 0.306 3.118; H -3.225 1.470 1.833; H -2.171 1.947 3.185; H -0.853 3.057 -0.803; H -2.352 2.665 0.083; H -1.599 1.457 -0.996; H 0.423 2.585 2.670; H -1.021 3.500 2.133; H 0.513 3.619 1.225; H 0.758 -1.277 -3.089; H 2.185 -0.248 -3.036; H -0.437 0.314 2.455; H -0.329 -2.688 1.928; H 0.806 -1.296 1.834; H 1.006 -2.681 0.728; H -1.867 -3.081 -0.045; H -0.431 -2.986 -1.120; H -1.818 -1.895 -1.390; H -2.230 -1.262 1.574; H -2.345 -0.260 0.115"}}}, "run_times": ["r²SCAN single point on a molecule, to choose its spin, in VASP (72 atoms): 51 s on 32 vCPUs (AMD EPYC).", "rev-vdW-DF2 relaxation of a crystal and its cell in VASP (144 atoms): 1,595 s on 16 vCPUs (AMD EPYC).", "rev-vdW-DF2 force constants of a crystal by finite differences in VASP, 9 runs (288 atoms): 1,975 to 2,848 s each on 32 vCPUs (AMD EPYC).", "phonons and free energies from the force constants, in Phonopy (144 atoms): 4 s on 4 vCPUs (Intel Xeon).", "single points on a crystal, up to r²SCAN+rVV10, in VASP (144 atoms): 459 s on 16 vCPUs (AMD EPYC).", "single points on a crystal, up to PBE0, in VASP (144 atoms): 2,167 s on 16 vCPUs (AMD EPYC).", "rev-vdW-DF2 single point on a molecule in its crystal's shape, in VASP (72 atoms): 101 s on 32 vCPUs (Intel Xeon).", "a search of a molecule's shapes, with the learned potential OrbMol-v2, 3 runs (36 to 72 atoms): 107 to 339 s each on 8 vCPUs (AMD EPYC).", "rev-vdW-DF2 relaxation of a molecule in VASP, 2 runs (72 atoms): 461 to 563 s each on 32 vCPUs (AMD EPYC).", "rev-vdW-DF2 force constants of a molecule by finite differences in VASP, 17 runs (72 atoms): 953 to 1,947 s each on 32 vCPUs (AMD EPYC, Intel Xeon).", "single points on a molecule, up to r²SCAN+rVV10, in VASP (72 atoms): 463 s on 32 vCPUs (AMD EPYC).", "single points on a molecule, up to PBE0, in VASP (72 atoms): 258 s on 32 vCPUs (Intel Xeon).", "r²SCAN single point on a molecule, to choose its spin, in VASP (36 atoms): 67 s on 16 vCPUs (AMD EPYC).", "rev-vdW-DF2 relaxation of a molecule in VASP, 2 runs (36 atoms): 338 to 841 s each on 16 vCPUs (AMD EPYC, Intel Xeon).", "rev-vdW-DF2 force constants of a molecule by finite differences in VASP, 5 runs (36 atoms): 1,391 to 2,428 s each on 16 vCPUs (AMD EPYC, Intel Xeon).", "single points on a molecule, up to r²SCAN+rVV10, in VASP (36 atoms): 606 s on 16 vCPUs (Intel Xeon).", "single points on a molecule, up to PBE0, in VASP (36 atoms): 246 s on 16 vCPUs (AMD EPYC)."]}